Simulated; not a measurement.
{"formula": "Ba2RhCuSb2", "space_group": "P-6m2", "property": "orbital make-up of the electronic states", "method": {"name": "r²SCAN+rVV10, with Löwdin's projections of the states", "program": "our DFT code", "known_error": "In our tests on 61 crystals, our DFT code and VASP agreed within 0.05 eV on a centre and 1 point on a share nine times in ten, but another choice of orbitals often changes a share by 10 to 60% of itself, and typically moves a centre by 0.1 eV, or by 0.3 for an early metal's d and 0.7 for a metal's p."}, "notes": ["Our DFT code projects the states on free atoms' orbitals, made orthogonal by Löwdin's method, and our own script averages over energy, so counts and shares are approximate.", "A shell's centre is the mean energy of the middle 80% of its filled states, over all its element's atoms, and its marks are the means around their 10% and 90% points. Its count includes its share of the bonds, so a formally empty shell has one too.", "Energies are from the Fermi level, and states are counted down to −12 eV, or −17 for Ba 5p, Sb 5s and Sb 5p. A shell may have gaps between its marks, so its centre is a mean and needn't be a level. Weight in a distant band can pull a mark far out, and the centre too.", "Densities of states are of both spins, and are converged to about 5%, except beside narrow peaks and in dips. Those at the Fermi level are averaged over about 0.1 eV, so beside a steep edge they take in its tail.", "The rest of the states lies in shells that aren't named, such as most elements' outer s, or in no orbital, as between the atoms. Most metals' empty p shells aren't projected on, so their neighbours' counts and shares take in part of that weight.", "The empty d shell of Ba is projected on for the shares, and not for the counts.", "The d shell of Ba is wide enough to take in part of the neighbours' states, so its weight at the Fermi level can be too high.", "These states are calculated without spin–orbit coupling, which would split Ba 5p and Sb 5p."], "values": {"filled_shells": {"Ba 5p": {"electrons_per_atom": 6.0, "centre_eV": -13.51, "lower_mark_eV": -13.7, "upper_mark_eV": -13.0}, "Rh 4d": {"electrons_per_atom": 8.6, "centre_eV": -1.83, "lower_mark_eV": -3.5, "upper_mark_eV": -0.7}, "Cu 3d": {"electrons_per_atom": 9.8, "centre_eV": -2.76, "lower_mark_eV": -3.4, "upper_mark_eV": -1.9}, "Sb 5s": {"electrons_per_atom": 1.7, "centre_eV": -9.24, "lower_mark_eV": -9.9, "upper_mark_eV": -6.6}, "Sb 5p": {"electrons_per_atom": 4.3, "centre_eV": -2.44, "lower_mark_eV": -4.2, "upper_mark_eV": -0.6}}, "states_at_the_fermi_level_per_eV_per_atom": 0.72, "mean_states_per_eV_per_atom_in_ranges_from_the_fermi_level": {"−1.5 to 0 eV": 0.84, "−0.3 to 0 eV": 0.56, "0 to 0.3 eV": 0.58, "0 to 1.5 eV": 0.46}, "shares_at_the_fermi_level_percent": {"Rh 4d": 38, "Sb 5p": 34, "Ba 5d": 18, "Cu 3d": 3, "Sb 5s": 1, "the rest": 6}, "states_at_the_fermi_level_per_eV_per_atom_of_its_element": {"Ba 5d": 0.38, "Rh 4d": 1.63, "Cu 3d": 0.12, "Sb 5s": 0.017, "Sb 5p": 0.74}}, "structure": {"cell": {"a": 4.503, "c": 9.841}, "sites": [["Ba", "2g", 0, 0, 0.2484], ["Rh", "1c", "1/3", "2/3", 0], ["Cu", "1f", "2/3", "1/3", 0.5], ["Sb", "1d", "1/3", "2/3", 0.5], ["Sb", "1e", "2/3", "1/3", 0]], "relaxed_in": "r²SCAN+rVV10", "starting_structure": "a calculated one from the Open Quantum Materials Database"}, "ground_state": {"method": "r²SCAN+rVV10", "program": "our DFT code", "energy_above_hull_meV_per_atom": 83, "magnetic_order": "none"}, "notes_on_the_results": {"notes": ["Within 1.5 eV of the Fermi level the density of states, per eV and atom and averaged over about 0.1 eV, is highest (2.07) at the lower end of that range. Within 1.5 eV of the Fermi level it is lowest (0.15) at +0.45 eV."]}, "run_times": {"this_property": ["Our DFT code, r²SCAN+rVV10 single point with density of states, 2 runs (6 atoms, 324 k-points, 2,023-point k-mesh for the density of states): 19 to 22 s each on 16 vCPUs (AMD EPYC).", "Of these, the runs added for the analysis of the shells (methods run: r²SCAN+rVV10) used 5.9 vCPU-minutes.", "Of these, the runs added for the analysis of the Fermi level (methods run: r²SCAN+rVV10) used 5.1 vCPU-minutes.", "A calculation may also rest on runs that weren't added for it."]}}